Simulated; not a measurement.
{"formula": "Ba3Np2O4N3", "space_group": "P-1", "property": "electric field gradients and quadrupole couplings", "method": {"name": "r²SCAN", "program": "dft", "known_error": "In our tests on 74 crystals, none a known magnet or with a U, 83 quadrupole couplings lay typically 10% from the measured ones, but small ones can be far off, and in four salts with nearly degenerate d orbitals Fe's Mössbauer splittings were mostly 1.6 to 3 times too large."}, "notes": ["The gradients are for atoms at rest. Vzz is the tensor's principal value of largest size. A coupling is the size of eQVzz/h, for the isotope's tabulated quadrupole moment Q (Stone, IAEA, INDC(NDS)-0833, 2021). A site's number counts its element's sites in the structure's order.", "Spin–orbit coupling is left out, which can move the gradients at and beside Np. In our tests it moved some heavy elements' by next to nothing, and Bi's in Bi₂Se₃ by over half.", "The gradients are those of the magnetic state, whose order, uneven filling of the orbitals or slight distortion can give a site a gradient or an asymmetry that the structure's symmetry forbids. Where it makes a site's atoms differ, the largest is given. An NQR line leaves out the hyperfine field of that order, which would split it.", "The remaining notes are on the crystal's structure and ground state.", "A partly filled 5f shell has several states in r²SCAN, and a calculation can end in one that is up to 0.1 eV per atom above the lowest, with another gap and another ranking of the magnetic orders. An order of the 5f electrons can distort a crystal far more here than it really does: in our tests it strained a cubic one by 3.5%.", "The ground state's moments on neptunium are the spins alone, without the orbital moments that spin–orbit coupling brings. The real moments on neptunium, and their order, may be quite different, or they may vanish.", "r²SCAN puts the filled 5f levels of neptunium too high and the empty ones too low, so the real gap may be much wider than r²SCAN's. Spin–orbit coupling, which is left out, splits the 5f bands of neptunium, and may change the band gap markedly.", "r²SCAN can choose the wrong magnetic order, or give one to a crystal that really has none."], "caution": "Some of these results are doubtful; see the notes after them.", "structure": {"cell": {"a": 6.189, "b": 6.199, "c": 11.38, "alpha": 74.33, "beta": 89.76, "gamma": 88}, "sites": [["Ba", "2i", 0.2365, 0.4447, 0.1279], ["Ba", "2i", 0.2446, 0.076, 0.8702], ["Ba", "2i", 0.245, 0.2555, 0.4996], ["Np", "2i", 0.2517, 0.6501, 0.6968], ["Np", "2i", 0.2518, 0.8505, 0.3067], ["O", "2i", 0.001, 0.4077, 0.6763], ["O", "2i", 0.2196, 0.5007, 0.8952], ["O", "2i", 0.2294, 0.9122, 0.1193], ["O", "2i", 0.4995, 0.886, 0.7253], ["N", "2i", 0.0255, 0.8721, 0.7015], ["N", "2i", 0.272, 0.788, 0.4856], ["N", "2i", 0.4749, 0.4253, 0.6933]], "relaxed_in": "r²SCAN", "starting_structure": "a calculated one from the Alexandria database"}, "values": {"sites": {"Ba1": {"Vzz_1e21_V_per_m2": -11.6, "asymmetry": 0.2, "isotope": "137Ba", "quadrupole_coupling_size_MHz": 66.3, "highest_NQR_line_MHz": 33.4}, "Ba2": {"Vzz_1e21_V_per_m2": -9.73, "asymmetry": 0.85, "isotope": "137Ba", "quadrupole_coupling_size_MHz": 55.5, "highest_NQR_line_MHz": 30.9}, "Ba3": {"Vzz_1e21_V_per_m2": 5.46, "asymmetry": 0.44, "isotope": "137Ba", "quadrupole_coupling_size_MHz": 31.1, "highest_NQR_line_MHz": 16.1}, "Np1": {"Vzz_1e21_V_per_m2": null}, "Np2": {"Vzz_1e21_V_per_m2": null}, "O1": {"Vzz_1e21_V_per_m2": -0.5, "asymmetry": 0.82, "isotope": "17O", "quadrupole_coupling_size_MHz": 0.31, "highest_NQR_line_MHz": 0.085}, "O2": {"Vzz_1e21_V_per_m2": 1.7, "asymmetry": 0.63, "isotope": "17O", "quadrupole_coupling_size_MHz": 1.05, "highest_NQR_line_MHz": 0.296}, "O3": {"Vzz_1e21_V_per_m2": -0.44, "asymmetry": 0.5, "isotope": "17O", "quadrupole_coupling_size_MHz": 0.273, "highest_NQR_line_MHz": 0.078}, "O4": {"Vzz_1e21_V_per_m2": 0.25, "asymmetry": 0.96, "isotope": "17O", "quadrupole_coupling_size_MHz": 0.157, "highest_NQR_line_MHz": 0.042}, "N1": {"Vzz_1e21_V_per_m2": 0.3, "asymmetry": 0.99, "isotope": "14N", "quadrupole_coupling_size_MHz": 0.147, "highest_NQR_line_MHz": 0.146}, "N2": {"Vzz_1e21_V_per_m2": 0.37, "asymmetry": 0.83, "Vzz_axis": "at 14° to its shortest bond (to Np)", "isotope": "14N", "quadrupole_coupling_size_MHz": 0.185, "highest_NQR_line_MHz": 0.177}, "N3": {"Vzz_1e21_V_per_m2": -0.35, "asymmetry": 0.93, "Vzz_axis": "at 67° to its shortest bond (to Np)", "isotope": "14N", "quadrupole_coupling_size_MHz": 0.175, "highest_NQR_line_MHz": 0.172}}}, "ground_state": {"method": "r²SCAN", "program": "dft", "energy_above_hull_meV_per_atom": null, "magnetic_order": "antiferromagnetic"}, "notes_on_the_results": {"notes": ["In 10²¹ V/m², Vzz comes out as +57.1 (asymmetry 0.11) at Np1 and +22.0 (asymmetry 0.90) at Np2. That isn't given as a value, since the f shell may be partly filled, and this calculation can't be relied on for which of its orbitals are filled.", "By Löwdin's projections, N1's p orbital along the axis of Vzz holds 1.34 electrons, and the two across it 1.30 each on average; N2's p orbital along the axis of Vzz holds 1.22 electrons, and the two across it 1.34 each on average; N3's p orbital along the axis of Vzz holds 1.33 electrons, and the two across it 1.30 each on average. These counts move charge from anions to cations, so they compare only between sites with like neighbours, and to about 0.03 electron. In our tests an imbalance of under 0.2 electron followed the gradient poorly.", "Where the asymmetry is near 1, Vzz's sign and axis say little.", "The remaining notes are on the crystal's structure and ground state.", "The crystal's relaxation began in space group Immm with 12 atoms in the primitive cell, and didn't keep that symmetry.", "The f electrons can settle in several states here, and a plain start needn't reach the lowest. So after a first relaxation and search of the magnetic orders, the DFT code searched for it, on coarse settings and with no symmetry imposed. The r²SCAN structure and order were then found again, starting from that search's orbitals. A lower state may still exist, as in a larger cell. The crystal isn't compared with competing phases, since their orbitals weren't searched in that way. The ground state wasn't run with spin–orbit coupling, since such a run can't be started from chosen orbitals here."]}, "run_times": {"this_property": ["r²SCAN single point with electric field gradients (24 atoms, 96 k-points, spin-polarised): 27 min on 4 vCPUs (Intel Xeon).", "r²SCAN single point (24 atoms, 96 k-points, spin-polarised): 30 min on 4 vCPUs (Intel Xeon).", "Together these used 3.7 vCPU-hours."]}}